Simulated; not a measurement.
{"film": "amorphous In–Zn oxide (In:Zn = 2:1)", "defect": "an added O₂ molecule", "series": "O₂ molecules in amorphous In–Zn oxide (In:Zn = 2:1), from site to site", "method": "Plane-wave PAW DFT in our DFT code, at the one k-point (¼, ¼, ¼) and at the film's own fixed lattice. r²SCAN found the structures, with the middle of a smooth cutoff at 330 eV in the searches and then at 540 eV. HSE06, DD-PBE0 and HISS are single points at those structures, at 510 eV. DD-PBE0 has 1/ε∞ = 0.246 of exact exchange, by the film's calculated ε∞, and HISS is a double range-separated hybrid. An even number of electrons was relaxed without spin, and then tested for a lower magnetic state in r²SCAN, but not in the hybrids. \"HSE06, relaxed\" is no single point, but has each structure converged again in HSE06. At each charge DFT relaxed starting structures about the site. Where a first round of those gave a form of the wanted sort, with an even number of electrons, a learned potential proposed more. The lowest form of that sort was taken, which needn't be the lowest in the cell. Where hops were searched, it then settled, step by step, into any lower minimum that it reaches with its charge kept, either over less than 0.2 eV or, if that minimum is no hop away, by a way no higher than its lowest hop. The film wasn't annealed about it. The two added O stay bonded: as a molecule at 0, a superoxide at −1 and a peroxide at −2. Unlike other even forms, the molecule was relaxed with spin, as a triplet, and has to keep at least 1.4 of its spin of 2 on its own atoms. Two separate added O may lie lower, and so may the charge −4, as two oxide ions. The first starts lay within about 3.5 Å of the chosen O, and were followed wherever they relaxed to. No dispersion correction was added, which would lower a molecule's energy in the film. Its turning and rattling are treated as harmonic vibrations, which is crude in a wide void. A formation energy has the Fermi level at the same method's conduction edge, counts O from ½O₂ at rest, and has Kumagai and Oba's correction for a charge's images. A level (q/q′) is the Fermi level at which those charges' lowest forms tie. Unless they say otherwise, levels are counted from the same method's conduction edge in the perfect cell, with its atoms at rest, so a positive one is in the band. The valence edge is that cell's highest filled level, and a level under it means that the holes would rather be in the band. Two charges' forms may lie at different places, and what is calculated from both then includes the energy of that move. The edges are from a 2×2×2 mesh through Γ. Electrons that spread over more than a quarter of the atoms are the band's, and give no value. Atoms' charges and spins, lengths and harmonic wavenumbers are r²SCAN's, the last with all but the defect's own atoms held. A free energy adds the ideal gases, those atoms' modes and an O₂'s spin states, less the chosen O's three modes for each O of the film that those atoms include or replace, and no other change in the film's vibrations or edges. To see whether the glass itself had relaxed, each of r²SCAN's forms was undone and relaxed, which can miss a gain. A form one hop away wasn't, and may include one. It's the end of a hop that was recorded, and others may end lower. In, Ga and Zn count as bonded to O, F or N within 2.65, 2.35 and 2.5 Å, and to Cl within 0.35 more. Two anions are bonded within 2.1 Å, or 2.3 with Cl. A metal's count of O leaves out an added O₂. Its bond to O is broken or made if it passes that length by 0.15 Å on both sides. Coordinates are in Å from the middle of the defect's anions, or from the O that has most of a lone hole, as are a form's distances to the chosen site and to other forms. The film's change leaves out any atom that is added or taken out, with its bonds.", "film's_making": "The film is modelled by 8 cubic, periodic and stoichiometric cells of 168 atoms, with no surface and no hydrogen of their own. A learned potential cooled each from a melt, at 30 K/ps from 1,900 to 700 K, at no pressure. Most compositions were cooled more slowly, but those like this one then tend to crystallise. r²SCAN relaxed the cells to zero pressure, though a cube keeps a shear stress of about 1 GPa, and aged them: it put a vacancy (neutral, and +2) or a proton at each O, or a hydride beside each metal atom, relaxed, undid that and relaxed again, and kept any form that was over 0.04 eV lower with no O–O or metal–metal bond. A wider search can still find lower ones. A sputtered or ALD film isn't made so, and its structure may differ.", "known_errors": "At 30 sites of ten such defects in three compositions, r²SCAN's search was repeated with up to twice the starts and other random shakes. Of their 55 forms, 51 kept their energy within 0.05 eV. The other four differed by 0.3 to 0.5 eV (20 to 35% of r²SCAN's mean gap), two each way, so a search can miss a lower form. In cells four times as large, relaxed again in r²SCAN at the lower cutoff and with no new search, 55 formation energies moved by 0.13 eV, and 39 levels by 0.12 (root mean squares; both about 9% of that gap). Those of charged added O, of two holes and of two trapped electrons moved by up to 0.5. At the same structures, 16 r²SCAN levels differed in VASP by 0.04 eV, and 47 formation energies by 0.08 (root mean squares; 3 and 6% of that gap). From each method's conduction edge, 27 two-electron levels of added O, and of N, F or Cl in an O's place, lay on average 0.60 eV higher in r²SCAN than in the RPA with G₀W₀'s edge, and 0.42 higher in HSE06 (20 and 14% of G₀W₀'s gap). DD-PBE0's and HISS's differed from the RPA's by 2 and 4% of it (root mean squares).", "lab_check": "No energy or level of this defect in an amorphous film was compared with a measurement, so those and their trends with composition are unchecked. We found no sound measured energy of a peroxide of In, Ga or Zn. In crystals, the enthalpies of making Li₂O₂, SrO₂ and BaO₂ from their metals' oxides and O₂ were compared with measured ones, at 298 K and with r²SCAN's harmonic modes. HSE06's were too high by 0.29 eV for each added O (a root mean square; 49% of their size), which misses our bar of 0.2 eV, DD-PBE0's by 49%, HISS's by 41% and r²SCAN's by 27%. HSE06's changes between metals were off by 17% of the measured changes, within our bar of 50%. HSE06's gap of amorphous InGaZnO₄ is 21% under measured ones, and DD-PBE0's and HISS's are 8 to 9% over.", "cell": {"atoms": "In48 Zn24 O96", "side_Å": 13.01, "film's_density_g/cm³": 6.48}, "site": "cell 6, site 111, an O that was chosen beside its cell's widest void", "cell's_gap_eV": {"r²SCAN": 0.78, "HSE06": 1.84, "DD-PBE0": 2.48, "HISS": 2.74, "HSE06, relaxed": 1.9}, "calculated_static_permittivity_in_the_correction": 14.2, "charges": [{"charge": "0", "starting_structures": "37, of which 2 shared their charge with a band, or had another spin on the molecule", "it_is": "a triplet O₂ molecule", "bonds": ["O–O at 1.232 Å"], "its_anions": [{"atom": "O", "its_metals_(and_how_many_O_each_has)": "Zn at 2.45 Å (4 O)", "Bader_charge_e": -0.13, "spin": 0.84}, {"atom": "O", "its_metals_(and_how_many_O_each_has)": "In at 2.59 Å (5 O)", "Bader_charge_e": -0.18, "spin": 0.76}], "from_the_chosen_site_Å": 2.67, "film's_change": {"furthest_move": "O by 0.43 Å"}, "atoms_within_3.5_Å_xyz": "O -0.40 0.45 -0.14; O 0.40 -0.45 0.14; O -2.31 -0.68 0.96; O 0.50 2.27 -1.36; O 1.62 -0.30 -2.17; O 1.80 1.73 1.10; O 0.10 -0.67 2.67; In -0.95 -2.42 1.15; Zn 0.23 2.81 0.50; Zn -2.78 0.53 -0.69; In 2.45 1.39 -0.86; In 0.69 -2.19 -1.87; O -1.14 -2.62 -0.91; O -1.81 1.00 -2.39; In -1.74 0.54 2.63; O -0.70 2.35 2.16; O 1.85 -2.72 -0.16; In 1.85 0.51 2.73; In 0.18 0.78 -3.40", "its_own_atoms'_wavenumbers_cm⁻¹": [1370, 333, 255, 215, 161, 125], "formation_energy_eV": {"r²SCAN": 1.15, "HSE06": 1.69, "DD-PBE0": 1.68, "HISS": 1.65, "HSE06, relaxed": 1.63}, "to_add_for_a_free_energy_eV": {"against": "0.2 bar of O₂", "100 °C": 0.67, "250 °C": 0.92}}, {"charge": "−1", "starting_structures": "15, of which 1 shared their charge with a band, or had another spin on the molecule", "it_is": "a superoxide ion", "bonds": ["O–O at 1.316 Å"], "its_anions": [{"atom": "O", "its_metals_(and_how_many_O_each_has)": "In at 2.37 Å (4 O), In at 2.38 Å (6 O)", "Bader_charge_e": -0.41, "spin": 0.46}, {"atom": "O", "its_metals_(and_how_many_O_each_has)": "In at 2.24 Å (5 O), In at 2.38 Å (5 O)", "Bader_charge_e": -0.43, "spin": 0.38}], "from_the_chosen_site_Å": 2.52, "film's_change": {"furthest_move": "O by 0.68 Å", "move_over_0.5_Å": "1 O and 1 Zn", "bonds_broken": "1 In–O and 2 Zn–O", "bonds_made": "2 Zn–O"}, "atoms_within_3.5_Å_xyz": "O 0.60 0.17 0.22; O -0.60 -0.17 -0.22; O 1.13 -2.26 -0.57; In -1.75 -1.74 0.88; In -0.20 -1.54 -2.12; O 0.87 0.27 -2.51; In 1.57 1.92 -1.06; O -0.87 -0.06 2.56; In 0.92 1.03 2.40; O 0.98 2.46 0.94; O -0.41 2.68 -1.53; O -2.00 -2.16 -1.19; O -3.11 0.02 0.68; In 2.94 -1.31 0.24; O 3.18 0.55 -0.76; Zn -0.63 3.37 0.27; O -0.40 -2.76 2.07", "its_own_atoms'_wavenumbers_cm⁻¹": [1183, 444, 326, 314, 276, 181], "highest_filled_Kohn–Sham_level,_where_it's_over_the_valence_edge_and_lies_at_the_defect,_from_the_conduction_edge_eV": {"HSE06, relaxed": -1.64}, "formation_energy_eV": {"r²SCAN": 0.95, "HSE06": 1.15, "DD-PBE0": 0.85, "HISS": 0.47, "HSE06, relaxed": 1.09}, "of_which_the_images'_correction_in_r²SCAN_eV": 0.07, "to_add_for_a_free_energy_eV": {"against": "0.2 bar of O₂", "100 °C": 0.74}}, {"charge": "−2", "starting_structures": "40", "it_is": "a peroxide ion", "bonds": ["O–O at 1.455 Å"], "its_anions": [{"atom": "O", "its_metals_(and_how_many_O_each_has)": "In at 2.16 Å (5 O), In at 2.22 Å (5 O)", "Bader_charge_e": -0.68}, {"atom": "O", "its_metals_(and_how_many_O_each_has)": "In at 2.21 Å (4 O), In at 2.30 Å (6 O), In at 2.35 Å (6 O)", "Bader_charge_e": -0.73}], "from_the_chosen_site_Å": 2.51, "film's_change": {"furthest_move": "O by 0.81 Å", "move_over_0.5_Å": "1 O", "bonds_made": "1 Zn–O"}, "its_own_atoms'_wavenumbers_cm⁻¹": [932, 494, 445, 359, 339, 246], "highest_filled_Kohn–Sham_level,_where_it's_over_the_valence_edge_and_lies_at_the_defect,_from_the_conduction_edge_eV": {"r²SCAN": -0.08, "HSE06": -1.09, "DD-PBE0": -1.75, "HISS": -2.04, "HSE06, relaxed": -1.05}, "formation_energy_eV": {"r²SCAN": 1.15, "HSE06": 1.19, "DD-PBE0": 0.6, "HISS": 0.07, "HSE06, relaxed": 1.11}, "of_which_the_images'_correction_in_r²SCAN_eV": 0.36, "to_add_for_a_free_energy_eV": {"against": "0.2 bar of O₂", "100 °C": 0.78}}], "between_the_charges'_forms_in_r²SCAN_Å": {"0 and −1": 1.1, "0 and −2": 1.3, "−1 and −2": 0.2}, "levels_from_the_conduction_edge_eV": {"(0/−2)": {"r²SCAN": 0.0, "HSE06": -0.25, "DD-PBE0": -0.54, "HISS": -0.79, "HSE06, relaxed": -0.26}, "(0/−1)": {"r²SCAN": -0.2, "HSE06": -0.54, "DD-PBE0": -0.83, "HISS": -1.17, "HSE06, relaxed": -0.54}, "(−1/−2)": {"r²SCAN": 0.2, "HSE06": 0.04, "DD-PBE0": -0.24, "HISS": -0.4, "HSE06, relaxed": 0.02}}, "correlation_energy_U,_the_second_electron's_level_less_the_first's_eV": {"r²SCAN": 0.4, "HSE06": 0.58, "DD-PBE0": 0.59, "HISS": 0.77, "HSE06, relaxed": 0.56}, "stablest_of_these_charges_at_the_conduction_edge,_before_any_hop": {"r²SCAN": "−1", "HSE06": "−1", "DD-PBE0": "−2", "HISS": "−2", "HSE06, relaxed": "−1"}, "those_methods_agree_on_it": false, "notes": ["At charge −1, the film doesn't go back once the defect is undone, but in r²SCAN stays 0.05 eV over where it began.", "At charge −2, in r²SCAN, the highest filled level lies over the conduction edge or within 0.3 eV of it, so in a larger cell the band may take its electrons."], "note_on_the_runs": "A run of rough relaxations has up to four, with the time of all and the steps of the longest.", "run_times": ["rough r²SCAN relaxations of a search, in our DFT code, 10 runs (170 atoms): 269 to 2,863 s each on 8 vCPUs (AMD EPYC, AMD EPYC 9755, Intel Xeon).", "rough r²SCAN relaxations of a search, in our DFT code, 30 runs (168 to 170 atoms): 49 to 1,415 s each on 4 vCPUs (AMD EPYC, Intel Xeon).", "relaxations with a learned potential, and not DFT, 2 runs (170 atoms): 8 to 10 s each on one shared H100.", "r²SCAN relaxation and single point, in our DFT code (170 atoms): 516 s on 16 vCPUs (Intel Xeon).", "single points in HSE06, DD-PBE0, HISS, with the search for lower states, in our DFT code, 3 runs (170 atoms): 49 to 301 s each on one H100.", "HSE06 relaxation and single point, in our DFT code, 3 runs (170 atoms): 28 to 118 s each on one H100.", "r²SCAN force constants by finite differences, in our DFT code, 4 runs (168 to 170 atoms): 430 to 993 s each on 8 vCPUs (AMD EPYC, Intel Xeon).", "r²SCAN relaxation and single point, in our DFT code, 4 runs (168 to 170 atoms): 157 to 815 s each on 8 vCPUs (AMD EPYC, Intel Xeon).", "the molecule O₂ in each method, in our DFT code (2 atoms): 246 s on 8 vCPUs (AMD EPYC).", "single points in HSE06, DD-PBE0, HISS, with the search for lower states, in our DFT code (168 atoms): 42 s on one H200.", "HSE06 relaxation and single point, in our DFT code (168 atoms): 20 s on one H200.", "single points in r²SCAN, HSE06, DD-PBE0, HISS, with the search for lower states, in our DFT code (168 atoms): 130 s on one H200.", "single points in HSE06, with the search for lower states, in our DFT code (168 atoms): 42 s on one H100."]}